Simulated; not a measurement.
{"formula": "LiFePtO4", "space_group": "Imma", "property": "relaxed structure and formation energy", "method": {"name": "r²SCAN+U (U = 2.5 eV on Fe)", "program": "our DFT code", "known_error": "On oxides and halides with a U in our tests, it missed measured formation enthalpies by 0.03 eV per atom and volumes by 1% on average. Its competing phases and elements may have used any of our builds. Put on one zero, their energies agreed within 0.13 meV per atom in nine of ten, but about one magnetic run in fifty ended in another state."}, "notes": ["A learned potential took the relaxation's first steps, and DFT finished it. No distortion of lower symmetry was looked for, except any that an order of spins or orbitals brings, so the crystal may be unstable against one.", "The values with spin–orbit coupling rest on a further run, with no atom moved and the spins started along c. All the others leave it out. In our tests on six compounds, our DFT code and VASP differed by 0.01 eV per atom on average in the coupling's effect on the formation energy.", "The hull is built from a list of measured and predicted phases of these elements, in the same method. Most of those were relaxed by a learned potential and then loosely by DFT, which in a few left the potential's cell as it was.", "The energies of the metals with a U, and of O₂, F₂ and Cl₂, each have a shift that is fitted to measured formation enthalpies.", "A label such as O1 counts that element's sites, in the structure's order.", "The formation energy is relative to bcc Li, Fe's fitted energy, fcc Pt and O₂'s fitted energy.", "Our list of phases has no other structure of this formula, so none was compared.", "Its gap is called direct or indirect in the zone of the magnetic cell, which is twice as large as the crystal's primitive cell and folds its bands.", "In our tests on oxides, the gap in r²SCAN with a U missed measured ones by 0.5 eV on average, and was about as often too wide as too narrow.", "r²SCAN+U can choose the wrong magnetic order, or give one to a crystal that really has none."], "values": {"formation_energy_eV_per_atom": -1.449, "energy_above_hull_meV_per_atom": 0, "band_gap_eV": 1.61, "gap_is_direct": false, "least_direct_gap_eV": 1.64, "density_g_per_cm3": 6.92, "volume_Å3_per_atom": 11.03, "magnetic_order": "antiferromagnetic", "kind_of_order_is_decided_in_this_method": true, "net_moment_μB_per_formula_unit": 0.0, "formation_energy_with_spin_orbit_eV_per_atom": -1.461, "band_gap_with_spin_orbit_eV": 1.64, "dimensions_of_bonding": 3, "is_polar": false, "nearest_neighbours_Å": {"Li–O": 1.98, "Fe–O": 2.02, "Pt–O": 2.03}, "neighbours": {"Li": "4 O (2 at 1.98 and 2 at 2.07 Å) [LiO₄ tetrahedron, angles 105 to 117°]", "Fe": "6 O (4 at 2.02 and 2 at 2.06 Å) [FeO₆ octahedron, angles 84 to 96°]", "Pt": "6 O at 2.03 Å [PtO₆ octahedron, angles 82 to 98°]", "O1": "1 Li at 1.98 Å, 2 Fe at 2.02 Å and 1 Pt at 2.03 Å", "O2": "2 Pt at 2.03 Å, 1 Fe at 2.06 Å and 1 Li at 2.07 Å"}, "shortest_distances_of_other_pairs_Å": {"Fe–Fe": 2.97, "Fe–Pt": 3.01, "Pt–Pt": 3.06, "Li–Pt": 3.42, "Li–Li": 3.51, "Li–Fe": 3.53}, "lowest_mixture_of_other_formulas": [{"formula": "Li4Pt5O12", "space_group": "C2/c", "share_of_atoms": 0.6, "formation_energy_eV_per_atom": -1.217, "structure_is_by_analogy": true}, {"formula": "LiFe5O8", "space_group": "P4_332", "share_of_atoms": 0.4, "formation_energy_eV_per_atom": -1.789, "structure_is_from": "the Materials Project"}], "energy_above_that_mixture_meV_per_atom": -3}, "structure": {"cell": {"a": 5.934, "b": 6.121, "c": 8.507}, "sites": [["Li", "4e", 0, 0.25, 0.6399], ["Fe", "4c", 0.25, 0.25, 0.25], ["Pt", "4a", 0, 0, 0], ["O", "8h", 0, 0.0257, 0.2381], ["O", "8i", 0.2242, 0.25, 0.0083]], "relaxed_in": "r²SCAN+U (U = 2.5 eV on Fe)", "before_relaxation": {"source": "a calculated one, made by putting other elements into a structure from the Materials Project or the Crystallography Open Database and relaxing it with the learned potential PET-OMat", "space_group": "Imma", "cell": {"a": 5.973, "b": 6.184, "c": 8.605}, "sites": [["Li", "4e", 0, 0.25, 0.6419], ["Fe", "4c", 0.25, 0.25, 0.25], ["Pt", "4a", 0, 0, 0], ["O", "8h", 0, 0.027, 0.2377], ["O", "8i", 0.2245, 0.25, 0.0084]]}}, "notes_on_the_results": {"notes": ["Through its 4 O, Li shares corners with 6 Fe and 6 Pt. Through its 6 O, Fe shares edges with 2 Fe and 4 Pt, and corners with 6 Li. Through its 6 O, Pt shares edges with 4 Fe and 2 Pt, and corners with 6 Li.", "The relaxed crystal is itself among the listed phases, one built by analogy with a form of LiCoPtO₄.", "Occupations of the d shells' natural orbitals, out of 1 for each spin, with U = 2.5 eV on Fe: Fe, majority 1.00 × 3, 0.99 × 2 and minority 0.31, 0.25, 0.09, 0.07, 0.06."]}, "run_times": {"relaxation_and_ground_state": ["The learned potential PET-OMat, first guess at the structure, which DFT may not use (14 atoms): 7 s on 4 vCPUs (Intel Xeon).", "Our DFT code, r²SCAN+U single point, 8 runs: from 9 s (14 atoms, 72 k-points, spin-polarised, light settings) to 24 s (28 atoms, 36 k-points, spin-polarised, light settings) on 4 vCPUs, summing to 2.0 min.", "Our DFT code, r²SCAN+U single point, 6 runs (spin-polarised): from 9 s (28 atoms, 32 k-points, light settings) to 25 s (28 atoms, 144 k-points) on 16 vCPUs, summing to 86 s.", "Our DFT code, r²SCAN+U relaxation, 2 runs (14 atoms, 4×4×4 k-mesh, spin-polarised): 9 s (5 steps) and 13 s (7 steps) on 16 vCPUs (AMD EPYC).", "Our DFT code, r²SCAN+U search for the lowest filling of the orbitals (14 atoms, 16 k-points, spin-polarised, light settings): 1.8 min on 4 vCPUs (AMD EPYC).", "Our DFT code, r²SCAN+U single point with band energies, 4 runs (28 atoms, spin-polarised): from 12 s (24 k-points, bands at 13 k-points) to 45 s (144 k-points, bands at 74 k-points) on 16 vCPUs, summing to 1.8 min.", "Our DFT code, r²SCAN+U+SOC single point with band energies (28 atoms, 24 k-points, bands at 13 k-points): 29 s on 16 vCPUs (AMD EPYC).", "Together these used 80 vCPU-minutes."]}}